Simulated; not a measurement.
{"formula": "KCrH4", "space_group": "P-1", "property": "band gap", "method": {"name": "HSE06, without phonons or spin–orbit coupling", "program": "dft", "known_error": "In our tests on 44 magnetic insulators of 3d metals, HSE06 missed the measured gap, mostly an edge of absorption, by 0.7 eV on average, and was usually too wide."}, "notes": ["Whether the gap is direct is judged in the zone of the magnetic cell, which is twice as large as the crystal's primitive cell and folds its bands.", "HSE06 can open a false gap in a magnetic chalcogenide, pnictide or intermetallic compound of V, Cr, Fe, Co or Ni that is really a metal, or make a real gap far too wide: in one of our tests three times the measured one.", "Excitations within a partly filled d shell can absorb light far below this gap.", "The remaining notes are on the crystal's structure and ground state.", "r²SCAN can choose the wrong magnetic order, or give one to a crystal that really has none."], "caution": "The crystal's structure or ground state is in some doubt; see the notes after the results.", "values": {"band_gap_eV": 4.24, "gap_type": "indirect", "least_direct_gap_eV": 4.33}, "structure": {"cell": {"a": 4.642, "b": 6.044, "c": 6.322, "alpha": 111.59, "beta": 100.15, "gamma": 101.32}, "sites": [["K", "2i", 0.1572, 0.1776, 0.3621], ["Cr", "2i", 0.2961, 0.5865, 0.0931], ["H", "2i", 0.0047, 0.2979, 0.9789], ["H", "2i", 0.245, 0.6408, 0.3612], ["H", "2i", 0.4155, 0.5369, 0.8294], ["H", "2i", 0.4694, 0.1253, 0.7762]], "relaxed_in": "r²SCAN", "starting_structure": "a calculated one from the Alexandria database"}, "ground_state": {"method": "r²SCAN", "program": "dft", "energy_above_hull_meV_per_atom": 9, "band_gap_eV": 2.92, "magnetic_order": "antiferromagnetic"}, "notes_on_the_results": {"notes": ["The remaining notes are on the crystal's structure and ground state.", "The crystal's relaxation began in space group C2/m with 12 atoms in the primitive cell, and didn't keep that symmetry.", "Against the structure on which the magnetic orders were first compared, the lowest one's relaxation strains the crystal by up to 11.6% and shifts atoms by up to 0.48 Å."]}, "run_times": {"this_property": ["HSE06 single point with band energies (24 atoms, 30 k-points, bands at 10 k-points, spin-polarised): 43 s on 16 vCPUs (Intel Xeon)."]}}